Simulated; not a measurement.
{"formula": "MnAu4", "space_group": "I4/m", "property": "magnetic moments under pressure", "method": {"name": "r²SCAN, from cells of slightly less and more volume with the shape and atoms relaxed, at 0 K", "program": "dft", "known_error": "In our tests of r²SCAN on three strongly magnetic metals, the net moment's fall with pressure was within 12% of the measured one in two of them, but three times too small in YFe₂, and in 29 crystals whose d ln m/d ln V was 1 or more, another meta-GGA found no magnetic order in half, and typically differed by a factor of two in the rest."}, "notes": ["The values leave out spin–orbit coupling.", "The remaining notes are on the crystal's structure and ground state.", "r²SCAN can give a metal moments that are too large, or that the real one lacks, and can choose the wrong order."], "values": {"log_moment_slope_with_log_volume": 0.25, "hydrostatic_bulk_modulus_GPa": 141}, "structure": {"cell": {"a": 6.517, "c": 4.015}, "sites": [["Mn", "2a", 0, 0, 0], ["Au", "8h", 0.2044, 0.3982, 0]], "relaxed_in": "r²SCAN", "starting_structure": "a calculated one from the Materials Project"}, "ground_state": {"method": "r²SCAN", "program": "dft", "energy_above_hull_meV_per_atom": 0, "magnetic_order": "ferromagnetic"}, "notes_on_the_results": {"notes": ["With 2% less and more volume (steps of 0.02 in ln V), and the shape and atoms relaxed, in the same magnetic order, the pressure changes by +2.98 and −2.66 GPa, which is a bulk modulus of 141 GPa. Each 1% of volume changes a by 0.33% and c by 0.34%.", "The integral of the spin density's size, which is 0.96 μB per atom, changes by −0.51% when squeezed and by +0.48% when stretched, so d ln m/d ln V is 0.25. The net moment changes by −0.031 and +0.033 μB per formula unit."]}, "run_times": {"this_property": ["r²SCAN relaxation in a fixed cell, 7 runs (5 atoms, 1,215 k-points, spin-polarised): from 10 s (1 step) to 18 s (3 steps) on 16 vCPUs (AMD EPYC), summing to 94 s."]}}